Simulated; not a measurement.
{"series": "Crystals in I4/mmm with 2 As, 1 Ca and 2 X in the primitive cell: Hall coefficients", "what_changes": "the element X, and at times its site or the structure's type", "about": "These values are gathered from the members' own records, and the series may have further members that aren't given here. A pair of members is compared in the methods that have both. The methods disagree on it if two put it in opposite orders, each by more than any stated margin, and it's otherwise too close to tell if one is within that margin. Signs are counted likewise. A percentage is null where the mean size is within the margin. Agreement between methods doesn't show that they're right.", "quantities": [{"quantity": "the mean weak-field Hall coefficient at 295 K, for equal mean free paths, in 1e-10 m³/C", "methods_and_checks": ["Plane-wave PAW DFT, on perfect crystals at zero pressure, some of which may really be disordered, or stable only at another pressure or temperature. The main method is r²SCAN. Every method takes the main one's 0 K lattice. The transport is semiclassical, and the scattering isn't calculated: all states are assumed to have equal paths. The mean is a third of the Hall tensor's trace, and is negative for electrons. Our Hall coefficients missed their lab check, which was fixed beforehand for equal paths. In 15 nonmagnetic compounds at room temperature, two of them silicides and none an aluminide, the main method's differed from the measured ones by a median 59%, with one sign wrong, and 5 of 14 elements' signs were wrong too. For equal times the compounds' differed by 57%, with no sign wrong. With the phonons' own scattering they differed by 39%, with no sign wrong, in the 14 that gave a value. Most of the measurements are of films or were read off figures, and three doubtful ones were left out. Other studies of three of our worst misses, which we looked for only afterwards, differ from those used by up to tenfold and lie nearer to ours, so these figures may overstate our errors up to twofold."], "members": [{"member": "CaNi2As2 (I4/mmm)", "note": "In HSE06 the program warned of a possible lower state, with a gap or unpaired spins, though true metals can get that warning too. None was searched for.", "r²SCAN": 1.0, "PBEsol": 1.11, "LAK": 0.992, "HSE06": 0.85, "r²SCAN with spin–orbit coupling": 0.994}, {"member": "CaRu2As2 (I4/mmm)", "note": "In HSE06 the program warned of a possible lower state, with a gap or unpaired spins, though true metals can get that warning too. None was searched for. In r²SCAN its bands' parts of the mean Hall coefficient for equal paths nearly cancel, so unequal scattering could change even its sign.", "r²SCAN": 0.233, "PBEsol": 0.116, "LAK": 0.279, "HSE06": 0.312, "r²SCAN with spin–orbit coupling": 0.242}, {"member": "CaPd2As2 (I4/mmm)", "note": "In HSE06 the program warned of a possible lower state, with a gap or unpaired spins, though true metals can get that warning too. None was searched for. In r²SCAN its bands' parts of the mean Hall coefficient for equal paths nearly cancel, so unequal scattering could change even its sign.", "r²SCAN": -0.414, "PBEsol": -0.444, "LAK": -0.357, "HSE06": -0.44, "r²SCAN with spin–orbit coupling": -0.414}], "agreement": {"margin": 0.05, "all methods": {"on_each_member's_sign": {"agree": 3, "disagree": 0}, "on_each_pair's_order": {"agree": 3, "disagree": 0}}, "PBEsol against r²SCAN": {"on_each_member's_sign": {"agree": 3, "disagree": 0}, "on_each_pair's_order": {"agree": 3, "disagree": 0}, "mean_difference": -0.0123, "mean_absolute_difference_as_percent_of_the_mean_size": 15.6, "mean_absolute_difference_in_changes_between_members_as_percent_of_their_mean_size": 16.1}, "LAK against r²SCAN": {"on_each_member's_sign": {"agree": 3, "disagree": 0}, "on_each_pair's_order": {"agree": 3, "disagree": 0}, "mean_difference": 0.0317, "mean_absolute_difference_as_percent_of_the_mean_size": 6.7, "mean_absolute_difference_in_changes_between_members_as_percent_of_their_mean_size": 4.6}, "HSE06 against r²SCAN": {"on_each_member's_sign": {"agree": 3, "disagree": 0}, "on_each_pair's_order": {"agree": 3, "disagree": 0}, "mean_difference": -0.0323, "mean_absolute_difference_as_percent_of_the_mean_size": 15.5, "mean_absolute_difference_in_changes_between_members_as_percent_of_their_mean_size": 16.2}, "r²SCAN with spin–orbit coupling against r²SCAN": {"on_each_member's_sign": {"agree": 3, "disagree": 0}, "on_each_pair's_order": {"agree": 3, "disagree": 0}, "mean_difference": 0.001, "mean_absolute_difference_as_percent_of_the_mean_size": 0.9, "mean_absolute_difference_in_changes_between_members_as_percent_of_their_mean_size": 1.1}}}, {"quantity": "the mean weak-field Hall coefficient at 295 K, for equal relaxation times, in 1e-10 m³/C", "methods_and_checks": ["Plane-wave PAW DFT, on perfect crystals at zero pressure, some of which may really be disordered, or stable only at another pressure or temperature. The main method is r²SCAN. Every method takes the main one's 0 K lattice. The transport is semiclassical, and the scattering isn't calculated: all states are assumed to have equal times. The mean is a third of the Hall tensor's trace, and is negative for electrons. Our Hall coefficients missed their lab check, which was fixed beforehand for equal paths. In 15 nonmagnetic compounds at room temperature, two of them silicides and none an aluminide, the main method's differed from the measured ones by a median 59%, with one sign wrong, and 5 of 14 elements' signs were wrong too. For equal times the compounds' differed by 57%, with no sign wrong. With the phonons' own scattering they differed by 39%, with no sign wrong, in the 14 that gave a value. Most of the measurements are of films or were read off figures, and three doubtful ones were left out. Other studies of three of our worst misses, which we looked for only afterwards, differ from those used by up to tenfold and lie nearer to ours, so these figures may overstate our errors up to twofold."], "members": [{"member": "CaNi2As2 (I4/mmm)", "note": "In HSE06 the program warned of a possible lower state, with a gap or unpaired spins, though true metals can get that warning too. None was searched for.", "r²SCAN": 0.797, "PBEsol": 0.937, "LAK": 0.592, "HSE06": 0.558, "r²SCAN with spin–orbit coupling": 0.819}, {"member": "CaRu2As2 (I4/mmm)", "note": "In HSE06 the program warned of a possible lower state, with a gap or unpaired spins, though true metals can get that warning too. None was searched for. In r²SCAN its bands' parts of the mean Hall coefficient for equal paths nearly cancel, so unequal scattering could change even its sign.", "r²SCAN": 2.0, "PBEsol": 1.99, "LAK": 1.97, "HSE06": 1.86, "r²SCAN with spin–orbit coupling": 2.02}, {"member": "CaPd2As2 (I4/mmm)", "note": "In HSE06 the program warned of a possible lower state, with a gap or unpaired spins, though true metals can get that warning too. None was searched for. In r²SCAN its bands' parts of the mean Hall coefficient for equal paths nearly cancel, so unequal scattering could change even its sign.", "r²SCAN": -0.37, "PBEsol": -0.216, "LAK": -0.451, "HSE06": -0.502, "r²SCAN with spin–orbit coupling": -0.274}], "agreement": {"margin": 0.05, "all methods": {"on_each_member's_sign": {"agree": 3, "disagree": 0}, "on_each_pair's_order": {"agree": 3, "disagree": 0}}, "PBEsol against r²SCAN": {"on_each_member's_sign": {"agree": 3, "disagree": 0}, "on_each_pair's_order": {"agree": 3, "disagree": 0}, "mean_difference": 0.0947, "mean_absolute_difference_as_percent_of_the_mean_size": 9.6, "mean_absolute_difference_in_changes_between_members_as_percent_of_their_mean_size": 6.9}, "LAK against r²SCAN": {"on_each_member's_sign": {"agree": 3, "disagree": 0}, "on_each_pair's_order": {"agree": 3, "disagree": 0}, "mean_difference": -0.105, "mean_absolute_difference_as_percent_of_the_mean_size": 10.0, "mean_absolute_difference_in_changes_between_members_as_percent_of_their_mean_size": 7.4}, "HSE06 against r²SCAN": {"on_each_member's_sign": {"agree": 3, "disagree": 0}, "on_each_pair's_order": {"agree": 3, "disagree": 0}, "mean_difference": -0.17, "mean_absolute_difference_as_percent_of_the_mean_size": 16.1, "mean_absolute_difference_in_changes_between_members_as_percent_of_their_mean_size": 4.5}, "r²SCAN with spin–orbit coupling against r²SCAN": {"on_each_member's_sign": {"agree": 3, "disagree": 0}, "on_each_pair's_order": {"agree": 3, "disagree": 0}, "mean_difference": 0.046, "mean_absolute_difference_as_percent_of_the_mean_size": 4.4, "mean_absolute_difference_in_changes_between_members_as_percent_of_their_mean_size": 3.2}}}, {"quantity": "the transverse magnetoresistance at 295 K, in 10 T and for a path of 10 nm, in %", "methods_and_checks": ["Plane-wave PAW DFT, on perfect crystals at zero pressure, some of which may really be disordered, or stable only at another pressure or temperature. The main method is r²SCAN. Every method takes the main one's 0 K lattice. The transport is semiclassical, and the scattering isn't calculated: all states are assumed to have equal paths. It's a mean over three axes at right angles, and has no lab check."], "members": [{"member": "CaNi2As2 (I4/mmm)", "note": "In HSE06 the program warned of a possible lower state, with a gap or unpaired spins, though true metals can get that warning too. None was searched for. In r²SCAN and HSE06 the program warned that the magnetoresistance hadn't converged for some directions of the field.", "r²SCAN": 0.76, "PBEsol": 0.78, "LAK": 0.73, "HSE06": 0.7, "r²SCAN with spin–orbit coupling": 0.7}, {"member": "CaRu2As2 (I4/mmm)", "note": "In HSE06 the program warned of a possible lower state, with a gap or unpaired spins, though true metals can get that warning too. None was searched for.", "r²SCAN": 0.39, "PBEsol": 0.41, "LAK": 0.38, "HSE06": 0.35, "r²SCAN with spin–orbit coupling": 0.37}, {"member": "CaPd2As2 (I4/mmm)", "note": "In HSE06 the program warned of a possible lower state, with a gap or unpaired spins, though true metals can get that warning too. None was searched for.", "r²SCAN": 0.49, "PBEsol": 0.55, "LAK": 0.44, "HSE06": 0.46, "r²SCAN with spin–orbit coupling": 0.47}], "agreement": {"margin": 0.01, "all methods": {"on_each_member's_sign": {"agree": 3, "disagree": 0}, "on_each_pair's_order": {"agree": 3, "disagree": 0}}, "PBEsol against r²SCAN": {"on_each_member's_sign": {"agree": 3, "disagree": 0}, "on_each_pair's_order": {"agree": 3, "disagree": 0}, "mean_difference": 0.0333, "mean_absolute_difference_as_percent_of_the_mean_size": 6.1, "mean_absolute_difference_in_changes_between_members_as_percent_of_their_mean_size": 10.8}, "LAK against r²SCAN": {"on_each_member's_sign": {"agree": 3, "disagree": 0}, "on_each_pair's_order": {"agree": 3, "disagree": 0}, "mean_difference": -0.03, "mean_absolute_difference_as_percent_of_the_mean_size": 5.5, "mean_absolute_difference_in_changes_between_members_as_percent_of_their_mean_size": 10.8}, "HSE06 against r²SCAN": {"on_each_member's_sign": {"agree": 3, "disagree": 0}, "on_each_pair's_order": {"agree": 3, "disagree": 0}, "mean_difference": -0.0433, "mean_absolute_difference_as_percent_of_the_mean_size": 7.9, "mean_absolute_difference_in_changes_between_members_as_percent_of_their_mean_size": 8.1}, "r²SCAN with spin–orbit coupling against r²SCAN": {"on_each_member's_sign": {"agree": 3, "disagree": 0}, "on_each_pair's_order": {"agree": 3, "disagree": 0}, "mean_difference": -0.0333, "mean_absolute_difference_as_percent_of_the_mean_size": 6.1, "mean_absolute_difference_in_changes_between_members_as_percent_of_their_mean_size": 10.8}}}]}